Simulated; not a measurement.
{"formula": "LaIr2Si2N", "space_group": "I4/mmm", "property": "Bader charges", "method": {"name": "r²SCAN, with Bader's analysis of the density", "program": "our DFT code", "known_error": "In our tests on over 100 crystals, our DFT code's and VASP's mean charges of an element differed by 0.01 e in the median, and by about 0.3 e at most, in perchlorates, where our DFT code's match a calculation with all the electrons."}, "notes": ["A Bader charge is not an oxidation state: in a salt it's usually smaller, and in an alloy it also counts how the atoms share the space.", "Our own script averages the atoms' charges, and gives any maximum of the density on a bond between two like atoms of a non-metal or metalloid to those atoms.", "Electrons between the atoms, as in an electride, count as an atom's unless the density has a maximum there.", "The values leave out spin–orbit coupling."], "structure": {"cell": {"a": 4.056, "c": 11.672}, "sites": [["La", "2a", 0, 0, 0], ["Ir", "4d", 0, 0.5, 0.25], ["Si", "4e", 0, 0, 0.3529], ["N", "2b", 0, 0, 0.5]], "relaxed_in": "r²SCAN", "starting_structure": "a calculated one, made by putting other elements into a structure from the Materials Project or the Crystallography Open Database and relaxing it with the learned potential PET-OMat"}, "values": {"mean_charges_e": {"La": 1.78, "Ir": -1.74, "Si": 2.0, "N": -2.31}, "mean_basin_volumes_Å3": {"La": 20.8, "Ir": 23.0, "Si": 6.9, "N": 15.5}}, "ground_state": {"method": "r²SCAN", "program": "our DFT code", "energy_above_hull_meV_per_atom": 0, "magnetic_order": "none"}, "run_times": {"this_property": ["Our DFT code, r²SCAN single point with Bader charges (6 atoms, 864 k-points): 28 s on 4 vCPUs (AMD EPYC)."]}}